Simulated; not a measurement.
{"formula": "CuMoO4", "space_group": "P-1", "property": "thermal expansion", "method": {"name": "the quasi-harmonic approximation to first order (Grüneisen's relation), by finite displacements in r²SCAN", "program": "The DFT code for the forces and stresses, with our own scripts for the phonons and their sums", "known_error": "In our test of r²SCAN on 31 insulators without moments, mostly simple and all bonded in three dimensions, the mean coefficient near 300 K was typically 9% from the measured one, and nine in ten were within 20%, while the seven whose axes were compared, all uniaxial, were typically 1 × 10⁻⁶/K off along an axis and 4 at worst, which a crystal that expands more may exceed."}, "notes": ["The phonons are frozen waves at one special wavevector, in a supercell of 48 atoms, with the crystal pulled and pushed by up to 0.8%.", "The modes and the stiffness are kept as at 0 K, so above 300 K a real crystal's coefficient usually rises further than these do.", "The listed modes are at the volume of 0 K, and their Grüneisen parameters are for pressure from all sides. A single mode's is less sure than a group's, above all at a low frequency.", "Left out are defects, melting and other changes of phase, and any anharmonicity beyond the modes' shift with strain.", "The spins are held in their order of 0 K at every temperature, so the change of volume as that order is lost, as in Invar, is left out too, as is their heat capacity.", "Heat's excitation of an ion's low-lying d or f levels isn't calculated, so where such levels are unequally filled the axes can be far off.", "A mean coefficient is over the directions, and at one temperature unless a range is named. The bulk moduli are Reuss's bound. Those at 0 and 300 K are the static lattice's at those temperatures' volumes, so they have only the softening that comes from swelling. The modes are grouped by frequency, and their Grüneisen parameters are weighted by heat capacity. Those, the thermal pressures and any compliances are at the volume of 0 K with zero-point motion, and the mean coefficient is the thermal pressure over three times the modulus there.", "Wavevectors q are in the reciprocal axes of the conventional cell.", "The remaining notes are on the crystal's structure and ground state.", "A crystal with this formula and space group has been made, but this one began from another, predicted structure, and needn't have the same arrangement of atoms.", "r²SCAN can choose the wrong magnetic order, or give one to a crystal that really has none."], "caution": "Some of these results are doubtful; see the notes after them.", "values": {"mean_linear_expansion_at_300_K_1e-6_per_K": 14.2, "expansion_by_axis_at_300_K_1e-6_per_K": {"a": 37, "b": -3.2, "c": 7.0}, "principal_expansions_at_300_K_1e-6_per_K": [-5.6, 5.3, 43], "mean_linear_expansion_by_temperature_1e-6_per_K": {"100 K": 9.8, "200 K": 13.1, "300 K": 14.2, "400 K": 14.7, "500 K": 14.9, "700 K": null, "1000 K": null, "1300 K": null}, "mean_linear_expansion_from_300_to_1000_K_1e-6_per_K": null, "fully_quasi_harmonic_expansion_at_300_K_1e-6_per_K": null, "mean_gruneisen_parameter_at_300_K": 0.91, "mean_frequency_by_third_of_the_modes_cm-1": {"lowest": 147, "middle": 326, "highest": 677}, "gruneisen_parameter_by_third_of_the_modes": {"lowest": 1.6, "middle": 0.5, "highest": 0.1}, "part_of_mean_expansion_by_third_of_the_modes_1e-6_per_K": {"lowest": 10.9, "middle": 3.0, "highest": 0.3}, "thermal_pressure_at_300_K_MPa_per_K": 2.3, "zero_point_swelling_percent_of_volume": 0.58, "volume_at_300_K_Å3_per_atom": 12.21, "density_at_300_K_g_per_cm3": 5.07, "static_bulk_modulus_GPa": 57, "bulk_modulus_at_0_K_GPa": null, "bulk_modulus_at_300_K_GPa": null, "heat_capacity_at_constant_pressure_at_300_K_J_per_K_mol_atoms": 18.8, "specific_heat_at_300_K_J_per_g_K": 0.504, "calculated_wavevectors": [{"at": "q = (1/2, 0, 1/2)", "modes_as_cm-1_and_gruneisen_parameter": [[83, 6.9], [90, 2.4], [97, 1.7], [121, 1.2], [124, 1.9], [136, 1.2], [150, 0.8], [168, 0.9], [175, 0.81], [184, -0.12], [214, 1.01], [223, 0.49], [249, 0.79], [259, 0.83], [266, 1.01], [278, 0.25], [297, 0.75], [311, 0.21], [331, 0.81], [333, 0.25], [361, 0.3], [393, 0.35], [408, 0.43], [421, 0.16], [445, -0.16], [458, 0.12], [499, 0.45], [536, 0.31], [602, 0.23], [676, 0.12], [709, -0.01], [723, -0.16], [779, -0.02], [820, -0.19], [941, 0.2], [941, 0.11]]}]}, "measured": ["Measured: bulk modulus 62 GPa (α, third-order Birch-Murnaghan fit, B' = 5.1, high-pressure powder XRD).", "Measured: bulk modulus 62 GPa (γ, second-order Birch-Murnaghan fit, B' fixed at 4, high-pressure powder XRD).", "Measured: volume 11.13 Å³/atom (diffraction)."], "structure": {"cell": {"a": 5.183, "b": 5.304, "c": 5.775, "alpha": 113.23, "beta": 92.8, "gamma": 96.07}, "sites": [["Cu", "2i", 0.2389, 0.0418, 0.1485], ["Mo", "2i", 0.2418, 0.4452, 0.7951], ["O", "2i", 0.0743, 0.7356, 0.2177], ["O", "2i", 0.159, 0.7697, 0.7995], ["O", "2i", 0.3414, 0.263, 0.4998], ["O", "2i", 0.4005, 0.306, 0.0285]], "relaxed_in": "r²SCAN", "starting_structure": "a calculated one from the Open Quantum Materials Database"}, "ground_state": {"method": "r²SCAN", "program": "dft", "energy_above_hull_meV_per_atom": 28, "magnetic_order": "antiferromagnetic"}, "notes_on_the_results": {"notes": ["The wavevectors were chosen by the learned potential PET-OMat, which gives 19.5 × 10⁻⁶/K for the mean coefficient at 300 K, on a structure that the potential relaxed and DFT didn't. DFT's coefficient is far from that, so how much is missed by sampling so few wavevectors isn't known.", "By 700 K its length in one direction has changed by over 1.7%, beyond which this first-order theory isn't trusted. At face value, and if the crystal stays solid, its mean coefficients in 10⁻⁶/K are 15.1 at 700 K, 15.3 at 1000 K, 15.3 at 1300 K and an average of 15.0 from 300 to 1000 K, none of which is counted as a result.", "The full quasi-harmonic approximation, which lets the crystal soften as it swells, gives 22.6 × 10⁻⁶/K, which differs by over 15%, and so isn't counted as a result. In our test on alkali halides it was 30 to 60% above measurement in PBEsol, and 10 to 25% in r²SCAN, while the first-order value was within 10% in both. Here the full approximation takes each frequency as a straight line in the strain. In our test on seven cubic crystals, a fifth to a third of its rise over the first-order value came from that simplification.", "The Grüneisen parameter of each group of modes may be off by 0.4 or more.", "Modes with a negative Grüneisen parameter cancel 1% of what the rest adds to the mean coefficient.", "In so low a symmetry the expansion's principal directions needn't be the cell's axes. That of the lowest coefficient lies at 85° to a, 13° to b and 59° to c, and that of the highest at 24° to a, 77° to b and 69° to c. At the rate that holds at 300 K, α changes by −0.88°, β changes by +1.24° and γ changes by +0.84° for each 1000 K.", "The bulk modulus changes far more steeply with the volume than a crystal's usually does. So only the static one is counted as a result, and the coefficients, which are divided by that at 0 K, are less sure.", "In DFT the crystal has no imaginary mode at the wavevectors that were calculated for these numbers, near the volume that zero-point motion gives it. It is stable throughout the zone in the learned potential PET-OMat, on a structure that the potential relaxed and DFT didn't.", "A separate calculation of its harmonic spectrum, by frozen waves, found no imaginary mode at its own wavevectors.", "The remaining notes are on the crystal's structure and ground state.", "The crystal lies 28 meV per atom above another structure of this formula, a measured one (COD 1535336) in space group P-1 too but with its atoms arranged differently.", "Without a U, the gap in r²SCAN of a compound with moments on an open d shell can be several times too narrow."]}, "run_times": {"this_property": ["The learned potential PET-OMat, relaxation, and quasi-harmonic phonons in supercells (12-atom unit cell): 2.6 min on 4 vCPUs (Intel Xeon).", "r²SCAN single point, 310 runs (spin-polarised): from 7 s (24 atoms, 90 k-points) to 2.0 min (48 atoms, 48 k-points) on 16 vCPUs, summing to 2.8 h.", "Together these used 44 vCPU-hours."]}}